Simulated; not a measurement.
{"formula": "Mn6FeCo5", "space_group": "Immm", "property": "magnetic moments under pressure", "method": {"name": "r²SCAN, from cells of slightly less and more volume with the shape and atoms relaxed, at 0 K", "program": "dft", "known_error": "In our tests of r²SCAN on three strongly magnetic metals, the net moment's fall with pressure was within 12% of the measured one in two of them, but three times too small in YFe₂, and in 29 crystals whose d ln m/d ln V was 1 or more, another meta-GGA found no magnetic order in half, and typically differed by a factor of two in the rest."}, "notes": ["r²SCAN can give V, Cr or Mn moments that are too large, or that the real metal lacks, and may then make it far too soft. In one test, on ten metals in which a third or more of the atoms were of those elements and had at least 1 μB, three bulk moduli were 24 to 43% below the measured ones, and the rest within 18%.", "The remaining notes are on the crystal's structure and ground state.", "r²SCAN puts the magnetic metals Cr, Fe and Co too low in energy beside many of their compounds, so one that has been made can seem unstable, most of all where that element is among its competing phases.", "r²SCAN can give a metal moments that are too large, or that the real one lacks, and can choose the wrong order.", "r²SCAN's large moments on Mn made several metals' volumes over 5% too large in our tests."], "values": {"log_moment_slope_with_log_volume": 0.56, "hydrostatic_bulk_modulus_GPa": 170}, "structure": {"cell": {"a": 4.058, "b": 5.761, "c": 12.16}, "sites": [["Mn", "4g", 0, 0.2597, 0], ["Mn", "8l", 0, 0.2452, 0.33], ["Fe", "2b", 0, 0.5, 0.5], ["Co", "2c", 0.5, 0.5, 0], ["Co", "4i", 0, 0, 0.1642], ["Co", "4j", 0.5, 0, 0.3329]], "relaxed_in": "r²SCAN", "starting_structure": "a calculated one from the Alexandria database"}, "ground_state": {"method": "r²SCAN", "program": "dft", "energy_above_hull_meV_per_atom": 132, "magnetic_order": "ferrimagnetic"}, "notes_on_the_results": {"notes": ["With 2% less and more volume (steps of 0.02 in ln V), and the shape and atoms relaxed, in the same magnetic order, the pressure changes by +3.57 and −3.25 GPa, which is a bulk modulus of 170 GPa. Each 1% of volume changes a by 0.33%, b by 0.35% and c by 0.32%.", "The integral of the spin density's size, which is 2.55 μB per atom, changes by −1.15% when squeezed and by +1.10% when stretched, so d ln m/d ln V is 0.56. The net moment changes by −0.015 and +0.018 μB per formula unit."]}, "run_times": {"this_property": ["r²SCAN relaxation in a fixed cell, 8 runs (12 atoms, 576 k-points, spin-polarised): from 17 s (2 steps) to 83 s (3 steps) on 16 vCPUs, summing to 6.2 min."]}}